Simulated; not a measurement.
{"material": "amorphous Si₆₃Mg₃₇ oxide", "nominal_atomic_percent": {"Mg": 14.07, "O": 61.98, "Si": 23.95}, "how_its_cells_were_made": "The learned potential PET-MAD-S 1.6 cooled 6 melts of about 100 atoms (starting temperature 3800 to 4200 K) at 84 to 92 K/ps, with its pressure corrected to DFT's, to 45% of their starting temperature, and then to 300 K in a few ps. VASP, in r²SCAN+rVV10 without spin, then relaxed each glass's atoms and volume at 0 K. Springs kept the hot anions from pairing. So fast a quench leaves more disorder than a real glass has, and the composition may really crystallise or unmix.", "cells": 6, "density": {"method": "The volume that VASP's r²SCAN+rVV10 gave after the learned potential's quench.", "known_error": "It was 4% from the measured density (root mean square) in 45 oxide glasses and dense films.", "g_per_cm3": 2.6}, "thermal_conductivity": {"method": "Calculated by the harmonic theory of Allen and Feldman, in r²SCAN+rVV10 without spin, by our plane-wave PAW DFT code. That relaxed each cell's atoms again at its volume, to 0.003 eV/Å, and found its force constants by perturbation theory, at 500 eV and Γ. They were interpolated to 4×4×4 wavevectors, with the long-ranged forces of the Born charges. A mode's diffusivity sums its couplings to the others by the heat flux, and we gave that sum's delta function a Gaussian's standard deviation of 1.4 meV, which is four spacings of the lower half of the modes. The modes have Bose–Einstein statistics, and the structure is frozen at every temperature. Anharmonicity, the long free paths of sound waves, any electrons' heat and a film's interfaces are left out.", "known_error": "It usually reads low, and it failed its check on films. For about 55 bulk oxide glasses at room temperature, it gave a median 0.8 of the measured value, and 0.65 to 1.1 for eight in ten. About a quarter of those were measured as diffusivities, which we multiplied by our own heat capacities. For 19 oxide and nitride films the median was 0.8 too, but that range was 0.5 to 1.6, and it predicted the changes between one laboratory's films no better than assuming none. In–Zn and In–Ga–Zn oxides read 0.45 to 0.75, and no oxide of Hf or Zr could be checked. Other temperatures are nearly unchecked, and the cold values can be much lower still, as Si₃N₄'s was at 100 K.", "numerical_tests": "In tests on three to fourteen oxide cells each, other k-points, a higher cutoff or HSE06 moved the value at 300 K by under 2%. Twice the atoms moved Al₂O₃'s by 2%, and SiO₂'s by −1 ± 8%. VASP's force constants, with our own sum, agreed within 3% in two cells.", "at_300_k_w_per_m_k": 0.987, "its_standard_error_over_the_cells": 0.01, "by_cell_at_300_k_w_per_m_k": {"1": 1.01, "2": 0.982, "3": 0.985, "4": 1.03, "5": 0.954, "6": 0.962}, "thermal_diffusivity_at_300_k_mm2_per_s": 0.483, "by_temperature_w_per_m_k": {"100 K": 0.471, "150 K": 0.675, "200 K": 0.817, "250 K": 0.915, "300 K": 0.987, "400 K": 1.08, "500 K": 1.14, "600 K": 1.18}}, "minimum_thermal_conductivity": {"method": "Cahill and Pohl's formula, for comparison, with the speeds of sound from Voigt's averages of VASP's r²SCAN+rVV10 elastic constants. For those a learned potential proposed how the ions follow a strain.", "known_error": "For about 75 oxides and nitrides, the value at 300 K was a median 1.0 times the measured one, and 0.7 to 1.6 for eight in ten. Such cells' Young's moduli average about a fifth under the measured ones, so the speeds are probably a tenth low.", "longitudinal_and_transverse_speeds_km_per_s": [6.36, 3.62], "at_300_k_w_per_m_k": 1.2, "at_high_temperature_w_per_m_k": 1.4}, "thermodynamics": {"method": "Our harmonic sums over the same r²SCAN+rVV10 modes of our DFT code, at constant volume.", "known_error": "They weren't checked against measurements. They leave out anharmonicity, expansion, the glass transition and the configurational entropy.", "heat_capacity_j_per_g_k": {"100 K": 0.274, "150 K": 0.442, "200 K": 0.581, "250 K": 0.694, "300 K": 0.785, "400 K": 0.919, "500 K": 1.01, "600 K": 1.07}, "vibrational_entropy_at_300_k_j_per_k_and_mole_of_atoms": 14.7, "zero_point_energy_mev_per_atom": 95.3}, "vibrations": {"method": "Our sums over the same harmonic r²SCAN+rVV10 modes and Allen–Feldman diffusivities of our DFT code, with the cells pooled. A participation ratio is 1 where all atoms share a mode's energy equally.", "known_error": "They weren't checked against measurements. In four cells of various glasses, VASP's wavenumbers agreed within about 5 cm⁻¹ (root mean square). So small a cell describes the lowest band poorly, and overstates a localised mode's participation ratio.", "columns": ["per cent of the modes", "their mean diffusivity in mm²/s", "per cent of the conductivity at 300 K", "their mean participation ratio at Γ", "per cent of the infrared intensity at Γ, by the Born charges of every cell"], "by_wavenumber_per_cm": {"0 to 100": [4.9, 0.94, 15.1, 0.45, 0.3], "100 to 200": [12.7, 0.673, 26.8, 0.49, 1.6], "200 to 300": [14.1, 0.544, 22.4, 0.45, 3.7], "300 to 400": [13.9, 0.447, 16.2, 0.47, 7.4], "400 to 500": [12.6, 0.361, 10.3, 0.46, 10.0], "500 to 600": [9.1, 0.272, 4.8, 0.35, 8.4], "600 to 700": [4.7, 0.178, 1.3, 0.27, 3.1], "700 to 800": [5.2, 0.162, 1.0, 0.24, 5.1], "800 to 900": [4.1, 0.08, 0.3, 0.11, 8.2], "900 to 1000": [6.1, 0.137, 0.6, 0.14, 20.7], "1000 to 1100": [7.5, 0.199, 0.8, 0.17, 19.9], "1100 to 1200": [4.3, 0.249, 0.4, 0.15, 9.7], "1200 to 1300": [0.8, 0.15, 0.0, 0.04, 1.8]}}, "dielectric_response": {"method": "Perturbation theory in r²SCAN+rVV10 by our DFT code, on a shifted 2×2×2 mesh, with the ions' part from the harmonic modes at Γ. One soft mode can dominate that part in a cell, so these are medians over every cell.", "known_error": "These weren't themselves checked against measurements. In 356 oxide cells both constants were a median 2% above those of a method in VASP, whose static constant erred by about 25% against measured oxides. That one was 1.6 to 1.8 times too high for five of nine films with much La or Zr, and only 0.4 to 0.6 of the four highest measured constants, those of Nb₂O₅, SrTa₂O₆, LaLuO₃ and a bismuth borate.", "electronic_dielectric_constant": 2.43, "static_dielectric_constant": 5.81, "mean_born_charges_e": {"Mg": 2.03, "O": -1.66, "Si": 3.11}}, "run_times": ["r²SCAN+rVV10 relaxation, perturbation theory with a field and Allen–Feldman sums in our DFT code, 6 runs (100 atoms): 347 to 467 s each on 16 vCPUs (AMD EPYC)."]}